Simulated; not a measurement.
{"formula": "PbS", "space_group": "Fm-3m", "property": "Seebeck coefficient against doping and temperature", "of": {"carriers": "holes"}, "method": {"name": "Boltzmann equation at a constant relaxation time, on r²SCAN's bands with spin–orbit coupling and without rVV10", "program": "The DFT code and BoltzTraP2 26.3.1", "known_error": "In our tests on six undoped semimetals at 300 K, it had the wrong sign in four, and missed the measured coefficients by 9 to 177 μV/K. In later tests with the DFT code on ScAs and WSi₂, whose bands overlap by over 1 eV, it had the right signs, and missed their small coefficients by up to 7 μV/K. In our tests on 18 doped crystals with gaps under 1 eV in r²SCAN, it missed 76 measured coefficients by 24 μV/K in the median, and nine in ten by under 100."}, "notes": ["BoltzTraP2 interpolated the bands from 104 k-points that symmetry leaves distinct, and misses further points near the edges by about 1 meV.", "Each mass is that of one parabolic band with as many holes and the same conductivity or Seebeck coefficient. Those are of the holes alone, and count the undoped crystal's own among them.", "While one sign of carrier conducts, the coefficient depends on how the relaxation time changes with energy, and not on its length. The second set of values has scattering in proportion to the density of states, which in doped crystals missed measurements by more, nearly always falling short, and sometimes had the wrong sign.", "Doping only moves the Fermi level in the static crystal's bands, which is crude at 10²¹ per cm³. Phonon drag and polarons are left out, and whether the crystal can be so doped or so heated isn't calculated.", "The remaining notes are on the crystal's structure and ground state.", "The ground state's two gaps alone don't show whether spin–orbit coupling has inverted the bands.", "Without spin–orbit coupling, the gap in r²SCAN+rVV10 of a compound of Pb, Bi or Po can be far wider than the real one, as it is in PbTe and Bi₂Te₃.", "With spin–orbit coupling a gap in r²SCAN+rVV10 is usually too narrow, unless the bands are inverted, so it needn't be nearer the real one than the gap without."], "caution": "Some of these results are doubtful; see the notes after them.", "structure": {"cell": {"a": 5.941}, "sites": [["Pb", "4a", 0, 0, 0], ["S", "4b", 0.5, 0.5, 0.5]], "relaxed_in": "r²SCAN+rVV10", "starting_structure": "a calculated one from the Materials Project"}, "values": {"net_doping_per_cm3": [1e+18, 1e+19, 1e+20, 1e+21], "seebeck_coefficient_microvolt_per_K": {"300 K": [266, 131, 55, null], "600 K": [58, 201, 114, null], "900 K": [16, 120, 173, 113]}, "seebeck_coefficient_with_scattering_by_density_of_states_microvolt_per_K": {"300 K": [185, 56, 6, null], "600 K": [32, 101, 22, null], "900 K": [1, 43, 45, 2]}, "conductivity_over_relaxation_time_1e18_per_ohm_m_s": {"300 K": [0.3, 2.4, 14, null], "600 K": [0.93, 2.1, 13, null], "900 K": [2.7, 3.0, 12, 83]}, "undoped_seebeck_coefficient_microvolt_per_K": {"300 K": 5, "600 K": 3, "900 K": 3}, "undoped_seebeck_coefficient_with_scattering_by_density_of_states_microvolt_per_K": {"300 K": 9, "600 K": 3, "900 K": -4}, "undoped_conductivity_over_relaxation_time_1e18_per_ohm_m_s": {"300 K": 0.089, "600 K": 0.91, "900 K": 2.7}, "undoped_carriers_of_each_sign_per_cm3": {"300 K": 1.5e+17, "600 K": 2.3e+18, "900 K": 8.7e+18}, "fermi_level_below_the_valence_band_top_eV": {"300 K": [-0.02, 0.07, 0.23, null], "600 K": [-0.06, 0.02, 0.2, null], "900 K": [-0.07, -0.03, 0.16, 0.48]}, "conductivity_mass_in_electron_masses": {"300 K": [0.097, 0.12, 0.2, null], "600 K": [0.14, 0.15, 0.21, null], "900 K": [0.19, 0.19, 0.23, 0.34]}, "seebeck_mass_in_electron_masses": {"300 K": [0.2, 0.24, 0.4, null], "600 K": [0.28, 0.3, 0.46, null], "900 K": [0.41, 0.42, 0.57, 1.4]}, "highest_power_factor_over_relaxation_time_1e10_W_per_m_K2_s": {"300 K": 14, "600 K": 57, "900 K": 110}, "doping_at_that_power_factor_per_cm3": {"300 K": 8e+20, "600 K": 9e+20, "900 K": 1e+21}, "seebeck_coefficient_at_that_power_factor_microvolt_per_K": {"300 K": 44, "600 K": 84, "900 K": 113}, "with_a_coefficient_of_at_least_100_microvolt_per_K": {"highest_power_factor_over_relaxation_time_1e10_W_per_m_K2_s": {"300 K": 4.2, "600 K": 20}, "doping_at_that_power_factor_per_cm3": {"300 K": 2e+19, "600 K": 2e+20}, "seebeck_coefficient_at_that_power_factor_microvolt_per_K": {"300 K": 100, "600 K": 101}}, "gap_of_these_bands_eV": 0.14}, "ground_state": {"method": "r²SCAN+rVV10", "program": "dft", "energy_above_hull_meV_per_atom": 0, "magnetic_order": "none"}, "notes_on_the_results": {"notes": ["The undoped crystal's own electrons and holes change the coefficient by 10 μV/K or more up to 10¹⁸ per cm³ at 300 K, up to 10¹⁹ at 600 K and up to 10¹⁹ at 900 K, and the second set's often at heavier doping and lower temperature too. Those values hang on the gap, and on giving electrons and holes the same relaxation time. r²SCAN usually makes a gap too narrow. HSE06 gives these bands a gap of 0.29 eV.", "The bands have a gap of 0.14 eV, against a gap of 0.63 eV without spin–orbit coupling. A narrow gap or an overlap can change much with the method, and these results with it.", "Within 0.3 eV of their top, the valence bands have maxima at L (4 valleys). Valleys with a barrier of under 15 meV between them count as one.", "The undoped values hang on the gap, and the coefficient above all on the assumption that electrons and holes have the same relaxation time. At 900 K the two sets disagree even in its sign, so the bands alone don't settle it.", "A null Seebeck coefficient at one doping is where the Fermi level would lie over 0.5 eV beyond the gap, which wasn't calculated.", "The highest power factor is sought among the dopings of 10¹⁷ to 10²¹ per cm³ that give the coefficient the carriers' own sign, and leave the Fermi level within 0.5 eV of the gap. At 300, 600 and 900 K it is still rising at one of those limits. At 300 and 600 K its coefficient is under 100 μV/K in size, so the carriers' own conduction of heat would leave a poor thermoelectric.", "The remaining notes are on the crystal's structure and ground state.", "The crystal's relaxation began in space group Pnma with 8 atoms in the primitive cell, and ended within 0.03 Å of the higher symmetry of space group Fm-3m."]}, "run_times": {"this_property": ["r²SCAN single point, 2 runs (2 atoms): 5 s (6×6×6 k-mesh) and 8 s (9×9×9 k-mesh) on 4 vCPUs (AMD EPYC).", "r²SCAN single point with band energies, 2 runs (2 atoms, 432 k-points): 6 s (bands at 12 k-points) and 8 s (bands at 97 k-points) on 4 vCPUs (AMD EPYC).", "r²SCAN+SOC single point with band energies, 4 runs (2 atoms, 7×7×7 k-mesh): from 4 s (bands at 16 k-points) to 11 s (bands at 65 k-points) on 4 vCPUs (Intel Xeon), summing to 31 s.", "BoltzTraP2, band interpolation and Boltzmann transport (2 atoms, 2 bands, 104 irreducible k-points): 10 s on 4 vCPUs (Intel Xeon).", "BoltzTraP2, band interpolation and search for valleys (2 atoms, 2 bands, 104 irreducible k-points): 12 s on 4 vCPUs (Intel Xeon).", "Together these used 5.3 vCPU-minutes."]}}